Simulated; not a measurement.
{"formula": "K4AgPu3O12", "space_group": "Im-3m", "property": "band gap", "method": {"name": "HSE06, without phonons or spin–orbit coupling", "program": "dft", "known_error": "We have no test on such magnets, and in our tests on four magnetic dioxides of actinides HSE06 missed the measured gap by 0.3 eV on average."}, "notes": ["Spin–orbit coupling, which is left out, splits a partly filled f shell, and may change this gap markedly.", "The remaining notes are on the crystal's structure and ground state.", "A partly filled 5f shell has several states in r²SCAN, and a calculation can end in one that is up to 0.1 eV per atom above the lowest, with another gap and another ranking of the magnetic orders.", "r²SCAN puts the filled 5f levels of plutonium too high and the empty ones too low, so the real gap may be much wider than r²SCAN's, as it was by 1.5 to 2 eV in our tests of three dioxides.", "r²SCAN can choose the wrong magnetic order, or give one to a crystal that really has none."], "caution": "The crystal's structure or ground state is in some doubt; see the notes after the results.", "structure": {"cell": {"a": 8.538}, "sites": [["K", "8c", 0.25, 0.25, 0.25], ["Ag", "2a", 0, 0, 0], ["Pu", "6b", 0, 0.5, 0.5], ["O", "12d", 0.25, 0, 0.5], ["O", "12e", 0.2817, 0, 0]], "relaxed_in": "r²SCAN", "starting_structure": "a calculated one from the Alexandria database"}, "values": {"band_gap_eV": 2.17, "gap_type": null, "least_direct_gap_eV": null, "band_gap_with_spin_orbit_eV": null}, "ground_state": {"method": "r²SCAN", "program": "dft", "energy_above_hull_meV_per_atom": 0, "band_gap_eV": 0.55, "band_gap_with_spin_orbit_eV": 0.67, "magnetic_order": "antiferromagnetic", "kind_of_order_is_decided_in_this_method": false}, "notes_on_the_results": {"notes": ["Whether the gap is direct is left open, since the calculated cell, of 40 atoms, is nearly 8 copies of a smaller one, whose bands it folds together.", "HSE06 with spin–orbit coupling isn't set up here for magnets. The change that the coupling makes in r²SCAN would leave a gap of 2.29 eV, but what it does to this partly filled shell there needn't hold in HSE06.", "The remaining notes are on the crystal's structure and ground state.", "The ground state's moments on plutonium are the spins alone, without the orbital moments that spin–orbit coupling brings. The real moments on plutonium, and their order, may be quite different, or they may vanish.", "The magnetic order is undecided, since the lowest states are too close to rank with confidence.", "The gap depends on the order: in r²SCAN and on the same k-points, another state, with a net moment of 1.0 μB per formula unit, has a gap that is 0.23 eV wider.", "In its magnetic order, a distortion shifts atoms by up to 0.07 Å, which is averaged out in the structure that is given.", "The ground state's band edges weren't searched for again with spin–orbit coupling, so its gap with that may be too wide."]}, "run_times": {"this_property": ["HSE06 single point with band energies, 2 runs (40 atoms, 16 k-points, bands at 3 k-points, spin-polarised): 20 to 36 min each on 32 vCPUs (Intel Xeon).", "PBEsol+U single point, 2 runs (40 atoms, 4 k-points, spin-polarised): 44 to 67 s each on 4 vCPUs (Intel Xeon).", "PBEsol+U search for the lowest filling of the orbitals (40 atoms, 4 k-points, spin-polarised, light settings): 11 min on 4 vCPUs (Intel Xeon).", "Together these used 31 vCPU-hours."]}}